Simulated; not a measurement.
{"formula": "K2Mg(CO3)2·4H2O", "space_group": "P2_1/c", "property": "electric field gradients and quadrupole couplings", "method": {"name": "r²SCAN+rVV10", "program": "dft", "known_error": "In our tests on 74 crystals, 83 quadrupole couplings of various elements lay typically 10% from the measured ones, and within 25% four times in five, though small ones can be far off."}, "notes": ["The gradients are for atoms at rest. Vzz is the tensor's principal value of largest size. A coupling is the size of eQVzz/h, for the isotope's tabulated quadrupole moment Q (Stone, IAEA, INDC(NDS)-0833, 2021). A site's number counts its element's sites in the structure's order.", "Our tests had no ²H. Where water or a CH₃, NH₃ or NH₄ group turns, a measured coupling is an average, and can be far smaller.", "The remaining notes are on the crystal's structure and ground state.", "The gap in r²SCAN+rVV10 is typically 20 to 30% too narrow, by our tests."], "caution": "Some of these results are doubtful; see the notes after them.", "values": {"sites": {"K": {"Vzz_1e21_V_per_m2": 1.57, "asymmetry": 0.27, "isotope": "39K", "quadrupole_coupling_size_MHz": 2.29, "highest_NQR_line_MHz": 1.16}, "Mg": {"Vzz_1e21_V_per_m2": -0.52, "asymmetry": 0.51, "Vzz_axis": "at 26° to its shortest bond (to O)", "isotope": "25Mg", "quadrupole_coupling_size_MHz": 2.52, "highest_NQR_line_MHz": 0.723}, "H1": {"Vzz_1e21_V_per_m2": 2.65, "asymmetry": 0.13, "isotope": "2H", "quadrupole_coupling_size_MHz": 0.183, "highest_NQR_line_MHz": 0.143}, "H2": {"Vzz_1e21_V_per_m2": 2.41, "asymmetry": 0.13, "isotope": "2H", "quadrupole_coupling_size_MHz": 0.167, "highest_NQR_line_MHz": 0.13}, "H3": {"Vzz_1e21_V_per_m2": 2.81, "asymmetry": 0.13, "isotope": "2H", "quadrupole_coupling_size_MHz": 0.194, "highest_NQR_line_MHz": 0.152}, "H4": {"Vzz_1e21_V_per_m2": 3.29, "asymmetry": 0.12, "isotope": "2H", "quadrupole_coupling_size_MHz": 0.228, "highest_NQR_line_MHz": 0.177}, "C": {"Vzz_1e21_V_per_m2": 3.04, "asymmetry": 0.09}, "O1": {"Vzz_1e21_V_per_m2": -10.8, "asymmetry": 0.9, "isotope": "17O", "quadrupole_coupling_size_MHz": 6.67, "highest_NQR_line_MHz": 1.79}, "O2": {"Vzz_1e21_V_per_m2": 12.4, "asymmetry": 0.91, "isotope": "17O", "quadrupole_coupling_size_MHz": 7.7, "highest_NQR_line_MHz": 2.07}, "O3": {"Vzz_1e21_V_per_m2": -12.3, "asymmetry": 0.78, "isotope": "17O", "quadrupole_coupling_size_MHz": 7.64, "highest_NQR_line_MHz": 2.09}, "O4": {"Vzz_1e21_V_per_m2": 11.9, "asymmetry": 0.93, "isotope": "17O", "quadrupole_coupling_size_MHz": 7.37, "highest_NQR_line_MHz": 1.97}, "O5": {"Vzz_1e21_V_per_m2": 12.0, "asymmetry": 0.78, "isotope": "17O", "quadrupole_coupling_size_MHz": 7.42, "highest_NQR_line_MHz": 2.03}}}, "structure": {"cell": {"a": 6.707, "b": 6.178, "c": 12.005, "beta": 113.11}, "sites": [["K", "4e", 0.2284, 0.1359, 0.318], ["Mg", "2a", 0, 0, 0], ["H", "4e", 0.1958, 0.6528, 0.3601], ["H", "4e", 0.2112, 0.7015, 0.9757], ["H", "4e", 0.3125, 0.1836, 0.5772], ["H", "4e", 0.4313, 0.0942, 0.1126], ["C", "4e", 0.2581, 0.6416, 0.174], ["O", "4e", 0.109, 0.7168, 0.4032], ["O", "4e", 0.1227, 0.7005, 0.6472], ["O", "4e", 0.2975, 0.1605, 0.0545], ["O", "4e", 0.3137, 0.5456, 0.2768], ["O", "4e", 0.3384, 0.5772, 0.0977]], "relaxed_in": "r²SCAN+rVV10", "starting_structure": "a calculated one from the Materials Project"}, "ground_state": {"method": "r²SCAN+rVV10", "program": "dft", "energy_above_hull_meV_per_atom": 0, "magnetic_order": "none"}, "notes_on_the_results": {"notes": ["Where the asymmetry is near 1, Vzz's sign and axis say little."]}, "run_times": {"this_property": ["r²SCAN+rVV10 single point with electric field gradients (46 atoms, 90 k-points): 13 s on 16 vCPUs (AMD EPYC)."]}}